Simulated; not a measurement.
{"step": "SiBr3I* → SiBr2I* + Br*", "face": "NbSi₂(10-12)", "about": "Part of a network of reactions for the thermal atomic layer deposition of NbSi2 on itself. The slab was cut from the crystal at rev-vdW-DF2's lattice (a = 4.810, c = 6.607 Å), and is 7.6 Å thick, with its lowest 52% of atoms held and Si outermost. In rev-vdW-DF2 it had the lowest surface energy, by only 1 to 3%, of 24 endings of 6 low-index faces that aren't polar, each in its smallest cell, at chemical potentials midway between those of the film's equilibria with its two neighbouring solids. In rev-vdW-DF2's tests of this slab with Cl, CO and an adatom, a finer k-mesh than the energies' moved an energy of adsorption by up to 0.006 eV (0.5%), a wider cell (where the site was the same) by 0.01 eV (1.0%), and more held layers by 0.03 eV (2.5%), where the percentages are of those energies' mean size.", "method": "Plane-wave PAW DFT in our DFT code. rev-vdW-DF2 made the structures and vibrations, from starts that learned potentials proposed, and r²SCAN+rVV10, optB88-vdW and RPBE are single points on those structures. optB88-vdW is close kin to rev-vdW-DF2, so their agreement shows little, and RPBE has no dispersion, so it binds large fragments too weakly. A star marks what is adsorbed. Each fragment is alone in its cell on a clean face, where a film that grows is crowded and rough. Energies are electronic, with no zero-point energy unless they say so. The slab is Nb27Si60, with its lowest 45 atoms held, in a cell of 1.53 nm² by 27.5 Å, with a dipole correction. Its k-mesh is 2×2 shifted for structures and 3×3 shifted for energies, which are extrapolated from a Gaussian smearing of 0.2 eV. Each energy had a search for lower electronic states. rev-vdW-DF2's also tested for a magnet, and the other methods have spin only where it found one. Wavenumbers are with the slab held still, so by the reduced mass the stretch of a bond to one of its atoms is too low, by up to about half where that atom is much the lighter. Reactants and products are each at their lowest found, and apart, from runs that aren't among those timed here. For a metal complex that any cycle doses, a whole silane, H2, O2, O3 and N2O, that is only among the forms in which it lands from the gas. Free molecules and solids were relaxed in rev-vdW-DF2 too, in cells and meshes of their own, and each method has one cutoff for them and the slab. Atoms count as bonded within 1.22 times the sum of their covalent radii plus 0.1 Å, and hollows of different stacking aren't told apart.", "search": "The learned potential PET-MAD began 54 scans and 120 guesses with the bonds half made, and refined the lowest, which it also tried at 72 other places. Another learned potential climbed from 32 copies of the lowest tops. DFT tried 2 of the lowest paths, and a lower one may exist. Moves between sites and conformers are taken to be faster than the step. One calculator jumped between all these structures, which is the likely cause of any warning on its trajectory's energy. This is a second and harder search, whose top is given in place of the first one's.", "known_errors": ["Against 15 barriers of small molecules on Ru, Rh, Ir and NiAl, derived from measurements (three are those of functionals that match molecular beams, one of them RPBE), the mean absolute error was 0.41 eV (46% of the mean size) in rev-vdW-DF2, 0.50 (55%) in r²SCAN+rVV10, 0.35 (39%) in optB88-vdW and 0.16 (18%) in RPBE. On average rev-vdW-DF2 put the 7 from the gas 0.56 eV (77%) too low, the 5 splittings on the surface 0.29 eV (31%) too low and the 3 recombinations 0.28 eV (22%) too high. In rev-vdW-DF2, 29 differences between them of over 0.2 eV (0.87 on average) were 58% off, and 86% had the right sign. So rev-vdW-DF2 missed our pass mark (0.2 eV and 25%, with differences under 50% off and 85% right in sign). RPBE met it. Trends between faces are barely tested. No measured case had a halogen, a precursor or a large ligand, or was on Mo or a silicide.", "A random 162 steps were searched again on PET-MAD alone, about three times as hard and from another seed. In rev-vdW-DF2 its top was over 0.1 eV lower (about 14% of a typical barrier) in 24, and that much higher in 11. Only 10 of the lower ones were converged saddles that lead to the products, and those were at most 0.5 eV lower.", "As a test of the program alone, VASP made r²SCAN+rVV10 single points on the same structures for 1099 steps of smaller fragments without spin. Its barriers differed from our DFT code's by a mean 0.004 eV (0.6% of their mean size), and by at most 0.03."], "outcome": "The top is a saddle that was converged on DFT's forces, with a negative curvature along its mode. DFT relaxations from its two sides gave the structures before and after it. Those could stop at 0.05 eV/Å, so either may be a shelf and no true minimum.", "reaction_energy_eV": {"rev-vdW-DF2": -1.57, "r²SCAN+rVV10": -1.56, "optB88-vdW": -1.48, "RPBE": -1.16, "range": "0.41 eV, 28% of their mean size (0.09 eV without RPBE)", "signs": "agree"}, "in_rev-vdW-DF2": {"apart": {"SiBr3I*": "I to 1 Nb and 1 Si", "Br*": "Br to 1 Nb and 1 Si", "SiBr2I*": "Si to 1 Nb; I to 1 Nb and 1 Si"}, "along_the_path": {"before": {"eV_against_the_top_on_the_structures_mesh": -0.15, "parting_Si2–Br3_Å": 2.22, "bonded": "I to 1 Nb"}, "top": {"eV_against_the_top_on_the_structures_mesh": 0.0, "parting_Si2–Br3_Å": 2.44, "bonded": "Br to 1 Nb; I to 1 Nb"}, "after": {"eV_against_the_top_on_the_structures_mesh": -1.22, "parting_Si2–Br3_Å": 4.12, "bonded": "Si to 1 Si; Br to 1 Nb and 1 Si; I to 1 Nb"}}, "at_the_top": {"bonds_to_the_slab_Å": {"Br3–Nb(s)": [3.04], "I5–Nb(s)": [2.94]}, "own_bonds_Å": {"Br1–Si2": 2.25, "Si2–Br3": 2.44, "Si2–Br4": 2.25, "Si2–I5": 2.65}, "bader_charge_e": -0.34, "bader_charges_e": {"Br1": -0.6, "Si2": 1.62, "Br3": -0.45, "Br4": -0.6, "I5": -0.31}, "work_function_eV": {"clean": 4.98, "with_it": 4.86}, "d_band_centre_of_the_bonded_atoms_when_clean_eV": 0.64, "largest_move_of_a_slab_atom_Å": 0.88, "wavenumbers_cm-1": "51i 14 22 32 35 45 55 71 83 93 104 125 291 382 421", "structure_Å": "Br1 0.00 0.00 3.63; Si2 1.77 -1.34 3.30; Br3 1.26 -3.30 1.94; Br4 2.61 -1.94 5.30; I5 3.68 0.10 2.16; Nb(s) -0.28 -3.29 -0.69; Nb(s) 2.94 0.28 -0.68"}}, "notes": ["SiBr3I* is taken as it lands from the gas, with no full bond from its Si to the slab. A form with one may be much lower, and may be the one in which it lands on another face.", "In RPBE the reactant lies above the free molecule at this structure, so that method's rates here mean little."], "notes_on_the_results": {"doubts": ["The top moves an atom of the slab by 0.88 Å, so it doesn't simply lie on the face as that was cut."]}, "run_times": ["a search for a fragment's poses with the learned potential PET-MAD (92 atoms): 1,842 s on 16 vCPUs (Intel Xeon 6975P-C).", "a search for a step's saddles with the learned potential PET-MAD (92 atoms): 4,057 s on 16 vCPUs (Intel Xeon 6975P-C).", "rev-vdW-DF2 search for a saddle and its ends in our DFT code, with the learned potential PET-MAD choosing the steps, 2 runs (92 atoms): 1,010 to 1,409 s each on 16 vCPUs (AMD EPYC 9755, Intel Xeon 6975P-C).", "rev-vdW-DF2 relaxation of a slab in our DFT code (87 atoms): 33 s on 16 vCPUs (AMD EPYC).", "rev-vdW-DF2 single point on a slab in our DFT code, with a search for lower electronic states, 3 runs (87 to 92 atoms): 26 to 568 s each on 16 vCPUs (AMD EPYC, AMD EPYC 9755).", "r²SCAN+rVV10 single point on a slab in our DFT code, with a search for lower electronic states, 2 runs (87 to 92 atoms): 167 to 296 s each on 16 vCPUs (AMD EPYC, AMD EPYC 9755).", "optB88-vdW single point on a slab in our DFT code, with a search for lower electronic states, 2 runs (87 to 92 atoms): 63 to 85 s each on 16 vCPUs (AMD EPYC, Intel Xeon 6975P-C).", "RPBE single point on a slab in our DFT code, with a search for lower electronic states, 2 runs (87 to 92 atoms): 49 to 63 s each on 16 vCPUs (AMD EPYC, AMD EPYC 9755).", "searches for saddles and their ends with a learned potential, and not DFT (92 atoms): 28 s on one shared H100.", "rev-vdW-DF2 force constants of an adsorbate by finite differences in our DFT code (92 atoms): 888 s on 16 vCPUs (AMD EPYC 9755)."]}